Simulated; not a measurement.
{"formula": "Li3NpSb2Se6", "space_group": "C2/m", "property": "electric field gradients and quadrupole couplings", "method": {"name": "r²SCAN", "program": "dft", "known_error": "In our tests on 74 crystals, none a known magnet or with a U, 83 quadrupole couplings lay typically 10% from the measured ones, but small ones can be far off, and in four salts with nearly degenerate d orbitals Fe's Mössbauer splittings were mostly 1.6 to 3 times too large."}, "notes": ["The gradients are for atoms at rest. Vzz is the tensor's principal value of largest size. A coupling is the size of eQVzz/h, for the isotope's tabulated quadrupole moment Q (Stone, IAEA, INDC(NDS)-0833, 2021). A site's number counts its element's sites in the structure's order.", "Spin–orbit coupling is left out, which can move the gradients at and beside Np and Sb. In our tests it moved some heavy elements' by next to nothing, and Bi's in Bi₂Se₃ by over half.", "The gradients are those of the magnetic state, whose order, uneven filling of the orbitals or slight distortion can give a site a gradient or an asymmetry that the structure's symmetry forbids. Where it makes a site's atoms differ, the largest is given. An NQR line leaves out the hyperfine field of that order, which would split it.", "The remaining notes are on the crystal's structure and ground state.", "A partly filled 5f shell has several states in r²SCAN, and a calculation can end in one that is up to 0.1 eV per atom above the lowest, with another gap and another ranking of the magnetic orders.", "The ground state's moments on neptunium are the spins alone, without the orbital moments that spin–orbit coupling brings. The real moments on neptunium, and their order, may be quite different, or they may vanish.", "r²SCAN puts the filled 5f levels of neptunium too high and the empty ones too low, so the real gap may be much wider than r²SCAN's.", "With spin–orbit coupling a gap in r²SCAN is usually too narrow, so it needn't be nearer the real one than the gap without.", "r²SCAN can choose the wrong magnetic order, or give one to a crystal that really has none."], "caution": "Some of these results are doubtful; see the notes after them.", "values": {"sites": {"Li1": {"Vzz_1e21_V_per_m2": -0.048, "asymmetry": 0.26, "isotope": "7Li", "quadrupole_coupling_size_MHz": 0.046, "highest_NQR_line_MHz": 0.023}, "Li2": {"Vzz_1e21_V_per_m2": 0.02, "asymmetry": 0.47, "isotope": "7Li", "quadrupole_coupling_size_MHz": 0.019, "highest_NQR_line_MHz": 0.01}, "Np": {"Vzz_1e21_V_per_m2": null}, "Sb": {"Vzz_1e21_V_per_m2": -1.25, "asymmetry": 0.12, "Vzz_axis": "at 51° to its shortest bond (to Se)", "isotope": "121Sb", "quadrupole_coupling_size_MHz": 16.4, "highest_NQR_line_MHz": 4.9}, "Se1": {"Vzz_1e21_V_per_m2": -16.6, "asymmetry": 0.15}, "Se2": {"Vzz_1e21_V_per_m2": -15.8, "asymmetry": 0.12}}}, "structure": {"cell": {"a": 7.095, "b": 12.317, "c": 6.946, "beta": 109.52}, "sites": [["Li", "2a", 0, 0, 0], ["Li", "4g", 0, 0.3197, 0], ["Np", "2d", 0, 0.5, 0.5], ["Sb", "4h", 0, 0.1652, 0.5], ["Se", "4i", 0.2441, 0, 0.7583], ["Se", "8j", 0.2464, 0.1694, 0.2436]], "relaxed_in": "r²SCAN", "starting_structure": "a calculated one from the Alexandria database"}, "ground_state": {"method": "r²SCAN", "program": "dft", "energy_above_hull_meV_per_atom": 16, "magnetic_order": "antiferromagnetic", "kind_of_order_is_decided_in_this_method": false}, "notes_on_the_results": {"notes": ["In 10²¹ V/m², Vzz comes out as −2.05 (asymmetry 0.93) at Np. That isn't given as a value, since the f shell may be partly filled, and this calculation can't be relied on for which of its orbitals are filled.", "By Löwdin's projections, Sb's p orbital along the axis of Vzz holds 0.79 electrons, and the two across it 0.78 each on average. These counts move charge from anions to cations, so they compare only between sites with like neighbours, and to about 0.03 electron. In our tests an imbalance of under 0.2 electron followed the gradient poorly.", "Where the asymmetry is near 1, Vzz's sign and axis say little.", "The remaining notes are on the crystal's structure and ground state.", "The ground state's band edges weren't searched for again with spin–orbit coupling, so its gap with that may be too wide.", "Its orders lie further apart than couplings of spins could put them, mostly by their fillings of the 5f orbitals, so the order is in doubt."]}, "run_times": {"this_property": ["r²SCAN single point with electric field gradients (24 atoms, 80 k-points, spin-polarised): 2.1 min on 16 vCPUs (Intel Xeon).", "r²SCAN single point (24 atoms, 80 k-points, spin-polarised): 4.4 min on 16 vCPUs (Intel Xeon).", "Together these used 1.7 vCPU-hours."]}}